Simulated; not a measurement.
{"title": "an adsorbed RuCl₂ taking Cl from the terrace, and leaving as RuCl₃, on Ru(10-10) with 4 Cl on the cell's terrace", "sort": "a metal adatom's uptake of a ligand, and its desorption", "process": "chemical etching, by neutral molecules or atoms in a vacuum, with no ions, light or solvent", "equation": "*RuCl₂ + *Cl → RuCl₃(g)", "notation": "A star marks an atom or group that is bound to the metal, and (g) one molecule in the gas. The adatom is written with every ligand that touches it, whether or not that also touches the terrace.", "surface": "Ru(10-10), with one Ru adatom as *RuCl₂, and 4 further Cl on the terrace in each cell (4.4 per nm²). A learned potential relaxed 240 arrangements, and DFT 3 of the lowest that have just those ligands on the adatom, a further Cl near it and a whole terrace. The lowest that kept those ligands and the terrace in DFT is used, and another form may be lower.", "series": [{"series": "A metal's adatom takes a ligand from the terrace and desorbs (the element that it takes: Cl; the atoms of that element that it already has: 2; its other ligands, which are O atoms: 0; the atoms of that element on the cell's terrace: 4)", "what_changes": "the metal and its face", "here": "Ru on Ru(10-10)"}, {"series": "A metal's adatom takes a ligand from the terrace and desorbs (the metal and its face: Ru on Ru(10-10); the atoms of that element that it already has: 2; its other ligands, which are O atoms: 0; the atoms of that element on the cell's terrace: 4)", "what_changes": "the element that it takes", "here": "Cl"}, {"series": "A metal's adatom takes a ligand from the terrace and desorbs (the metal and its face: Ru on Ru(10-10); the element that it takes: Cl; its other ligands, which are O atoms: 0; the atoms of that element on the cell's terrace: 4)", "what_changes": "the atoms of that element that it already has", "here": 2}, {"series": "A metal's adatom takes a ligand from the terrace and desorbs (the metal and its face: Ru on Ru(10-10); the element that it takes: Cl; the atoms of that element that it already has: 2; the atoms of that element on the cell's terrace: 4)", "what_changes": "its other ligands, which are O atoms", "here": 0}, {"series": "A metal's adatom takes a ligand from the terrace and desorbs (the metal and its face: Ru on Ru(10-10); the element that it takes: Cl; the atoms of that element that it already has: 2; its other ligands, which are O atoms: 0)", "what_changes": "the atoms of that element on the cell's terrace", "here": 4}], "method": {"slab": "The slab was cut from the bulk crystal, with 8 atomic layers. The lowest 4 are held at the bulk's places. For this record DFT relaxed all but the 32 held atoms of the slab's 71 (Ru₆₅Cl₆), in a periodic cell of 10.79 by 10.07 Å at 122° (0.92 nm²) that is 22.5 Å high.", "dft": "Plane-wave PAW DFT, with a cutoff of 510 eV (around which the plane waves fade out), a 3×3 mesh of k-points centred on Γ, Gaussian smearing of 0.2 eV and a dipole correction. Each gas is one molecule in a box, at the same cutoff. Structures were converged on r²SCAN+rVV10's own forces, to 0.03 eV/Å unless a doubt says otherwise, by our optimiser, in which a learned potential only chooses the next point. Each energy is then a single point with a search for lower electronic states, magnetic ones included.", "search": "Paths were searched with the potential PET-MAD (PET-MAD-S 1.6, learned from r²SCAN without spin), with D3(BJ) added. From 4 choices of reacting atoms it relaxed 381 poses with the bonds half made, tried to climb from 11 of them to saddles, and drove the bonds from 40 other starts, and found 51 paths, repeats included. The choices were of these sorts: with Cl pulled along the terrace; with Cl pulled off the terrace. 6 of the lowest paths were then tried in DFT. The record gives the lowest, preferring those without side reactions. Each saddle has a negative curvature in DFT, and was followed down on both sides. A lower path, or another reaction altogether, may exist. Beside those counts, a second search from 50 new starts, with another learned potential, offered DFT two further paths. The path that is given came from it. Lastly, a learned potential tried 65 hops, turns and uptakes, in search of a lower route, with any minima that the terrace's symmetry or an exchange of like atoms relates taken as one. That gave none that DFT confirmed as clearly lower.", "zero_point_terms": "They are harmonic, from the vibrations of 14 atoms at and around the reacting bonds, with all the others held.", "warnings": "The optimiser's points go through the program's interface for dynamics, which can warn of a trajectory's energy whenever the search jumps to an unrelated structure. A real change of electronic state at a given structure shows against its single point, and is then listed as a doubt."}, "known_errors": ["This sort of step hasn't been checked against measurements. In a related check of 14 measured bonds of H, O, Cl and I atoms to metals, r²SCAN+rVV10 overbound by a mean 12% (28% in the four with a halogen), where RPBE erred by 5%.", "In 25 such steps whose site and path were searched again, from other seeds and harder, the barrier moved by a mean 0.09 eV (16%). It fell by 0.1 to 0.2 eV in four, and rose by 0.1 to 0.5 eV in six. ", "Energies are electronic ones, extrapolated to no smearing, with no zero-point, thermal or entropy terms and no spin–orbit coupling. They hold for this slab and coverage, and the slab's size wasn't varied for this case.", "The adatom stands for one that a step edge, an ion or earlier etching has supplied, and the cost of making it isn't included. Real metals often etch through a thicker reacted layer, or as dimers and trimers, which weren't calculated."], "doubts": ["The leaving molecule has an open shell, for which semilocal DFT without spin–orbit coupling is less sure. That bears only on the energies to the gas.", "Some of these results are doubtful; see the notes after them."], "reacting_bonds": {"mechanism_searched": "The adatom binds one more Cl, which may also stay bound to the terrace. The path ends at the adsorbed RuCl₃, if that has a minimum, and the desorption is then given only as an energy.", "bonds_to_form": ["Ru65–Cl69"], "bonds_free_to_break_or_stay": ["Ru57–Cl69", "Ru51–Cl69", "Ru59–Cl69"]}, "outcome": "One saddle was found on the path. The step's largest rise is from the surface before the step to the products apart. At the path's end the new ligand is on 1 terrace atom.", "values": [{"quantity": "barrier", "definition": "The energy of the saddle less that of the surface before the step.", "eV": {"r²SCAN+rVV10": 0.26, "rev-vdW-DF2": 0.2, "RPBE": 0.04}, "agreement": "The slab's 2 methods with dispersion span 0.06 eV, or 23% of r²SCAN+rVV10's value.", "zero_point_term_to_add_eV": {"r²SCAN+rVV10": -0.01}}, {"quantity": "reverse barrier", "definition": "The energy of the saddle less that of the path's end.", "eV": {"r²SCAN+rVV10": 0.1, "rev-vdW-DF2": 0.13, "RPBE": 0.16}, "agreement": "The slab's 2 methods with dispersion span 0.03 eV.", "zero_point_term_to_add_eV": {"r²SCAN+rVV10": -0.01}}, {"quantity": "largest rise", "definition": "Each method's own largest rise from one state to a later one, between the reactants and the products, among the states that it calculated. In r²SCAN+rVV10 it's from the surface before the step to the products apart.", "eV": {"r²SCAN+rVV10": 6.32, "rev-vdW-DF2": 6.11, "RPBE": 3.81}, "agreement": "The slab's 2 methods with dispersion span 0.21 eV, or 3% of r²SCAN+rVV10's value.", "zero_point_term_to_add_eV": {"r²SCAN+rVV10": -0.04}}, {"quantity": "reaction energy", "definition": "The energy of the products apart less that of the surface before the step. It's negative where the step releases energy. The surface after is the lowest of 3 relaxed forms.", "eV": {"r²SCAN+rVV10": 6.32, "rev-vdW-DF2": 6.11, "RPBE": 3.69}, "agreement": "The slab's 2 methods with dispersion agree on the sign, and span 0.21 eV, or 3% of r²SCAN+rVV10's value. RPBE, without dispersion, has the same sign as r²SCAN+rVV10.", "zero_point_term_to_add_eV": {"r²SCAN+rVV10": -0.04}}, {"quantity": "reaction energy before anything leaves", "definition": "The energy of the path's end less that of the surface before the step. The path's end may not be the adsorbed product's lowest form.", "eV": {"r²SCAN+rVV10": 0.16, "rev-vdW-DF2": 0.07, "RPBE": -0.12}, "zero_point_term_to_add_eV": {"r²SCAN+rVV10": 0.0}}, {"quantity": "desorption energy of what leaves", "definition": "The energy of the products apart less that of the path's end. It includes the surface's relaxation afterwards, and no barrier to it was searched for. The path's end may not be the adsorbed product's lowest form.", "eV": {"r²SCAN+rVV10": 6.16, "rev-vdW-DF2": 6.05, "RPBE": 3.81}, "agreement": "The slab's 2 methods with dispersion agree on the sign, and span 0.11 eV, or 2% of r²SCAN+rVV10's value. RPBE, without dispersion, has the same sign as r²SCAN+rVV10.", "zero_point_term_to_add_eV": {"r²SCAN+rVV10": -0.04}}], "rate_constants": {"about": "log₁₀ of rates in s⁻¹ over one saddle at one site, by harmonic transition-state theory. Each takes its method's energies, and r²SCAN+rVV10's quantum vibrations of the atoms that the zero-point terms cover, with those under 50 cm⁻¹ raised to that. The spread is that of the methods with dispersion. It isn't the whole error, since tunnelling, other paths, anharmonic motion and the other atoms' entropy are left out. None is given where a barrier is too low for the theory, or from a molecule that the method binds by under 3kT. They haven't been checked against measurements, and aren't rates of growth or etching.", "tables": [{"of": "From the surface before the step over the saddle. The products lie above this saddle, so the whole step can be far slower.", "rates": [{"celsius": 25, "log10_per_second": {"r²SCAN+rVV10": 8.5, "rev-vdW-DF2": 9.5, "RPBE": null}, "spread_in_decades": 1.0}, {"celsius": 250, "log10_per_second": {"r²SCAN+rVV10": 10.3, "rev-vdW-DF2": 10.9, "RPBE": null}, "spread_in_decades": 0.6}, {"celsius": 600, "log10_per_second": {"r²SCAN+rVV10": 11.3, "rev-vdW-DF2": 11.7, "RPBE": null}, "spread_in_decades": 0.4}]}, {"of": "Backwards from the path's end over the saddle.", "rates": [{"celsius": 25, "log10_per_second": {"r²SCAN+rVV10": 10.9, "rev-vdW-DF2": 10.4, "RPBE": 9.9}, "spread_in_decades": 0.5}, {"celsius": 250, "log10_per_second": {"r²SCAN+rVV10": 11.7, "rev-vdW-DF2": 11.4, "RPBE": 11.1}, "spread_in_decades": 0.3}, {"celsius": 600, "log10_per_second": {"r²SCAN+rVV10": 12.0, "rev-vdW-DF2": 11.9, "RPBE": 11.7}, "spread_in_decades": 0.1}]}]}, "notes": ["In the surface after the step the other adsorbed Cl atoms are in the lowest arrangement that was relaxed for this record, so the energies to the gas include their rearranging.", "A separate search found no form of the adsorbed product that lies more than 0.05 eV below the path's end in r²SCAN+rVV10.", "rev-vdW-DF2's values are less sure, since the program warned of the saddle (unconfirmed state).", "In rev-vdW-DF2 the atoms' moments differ much from r²SCAN+rVV10's in the surface before the step, the saddle, the path's end and the surface after the step.", "RPBE's values are less sure, since the program warned of the saddle and the path's end (unconfirmed state).", "In RPBE the atoms' moments differ much from r²SCAN+rVV10's in the surface before the step, the saddle, the path's end and the surface after the step."], "states": {"about": "All of these are r²SCAN+rVV10's, unless a key names another method. An atom's number is its place in the cell, and a bonded neighbour is any atom within about 1.3 times the sum of the covalent radii, which at a saddle can be a mere contact. Energies count from the surface before the step, with any arriving gas far away. An imaginary wavenumber is from DFT's curvature along a direction that the optimiser's model gave, so its size is a lower limit. Atoms' moments are Hirshfeld's. Where a molecule has no bound empty level, its LUMO is a state of its box. A d band's centre is taken from 10 eV below the Fermi level to 5 eV above. The dipole is the whole cell's, and is positive where its positive end is on top.", "in_order": [{"state": "the surface before the step", "is": "a minimum", "energy_eV": 0.0, "lengths_Å": {"Ru65–Cl69": 4.11, "Ru57–Cl69": 2.46, "Ru51–Cl69": 2.53, "Ru59–Cl69": 2.45}, "bonded_neighbours_Å": {"Ru51": "Cl69 2.53, 10 Ru at 2.60 to 2.75", "Ru57": "Cl69 2.46, 8 Ru at 2.54 to 2.70", "Ru59": "Cl70 2.44, Cl69 2.45, 8 Ru at 2.60 to 2.74", "Ru65": "Cl66 2.42, Cl67 2.42, Ru55 2.54, Ru49 2.54, Ru63 2.56, Ru62 2.56", "Cl69": "Ru59 2.45, Ru57 2.46, Ru51 2.53"}, "bader_charges_e": {"Ru51": 0.14, "Ru57": 0.17, "Ru59": 0.24, "Ru65": 0.43, "Cl69": -0.47}, "moments_muB": {"cell": -0.36, "Ru51": -0.05, "Ru57": -0.4, "Ru59": 0.1, "Ru65": 1.36, "Cl69": -0.02}, "work_function_eV": 5.05, "d_band_centres_from_the_fermi_level_eV": {"Ru51": -2.08, "Ru57": -1.87, "Ru59": -1.97, "Ru65": -1.65}, "cell's_moment_by_method_muB": {"r²SCAN+rVV10": 0.4, "rev-vdW-DF2": 0.0, "RPBE": 0.5}, "dipole_e_Å": -0.08}, {"state": "the path's start", "is": "a minimum", "energy_eV": 0.0, "lengths_Å": {"Ru65–Cl69": 4.11, "Ru57–Cl69": 2.45, "Ru51–Cl69": 2.54, "Ru59–Cl69": 2.45}}, {"state": "the saddle", "is": "a saddle", "energy_eV": 0.26, "lengths_Å": {"Ru65–Cl69": 2.85, "Ru57–Cl69": 2.37, "Ru51–Cl69": 2.8, "Ru59–Cl69": 3.19}, "angles_deg": {"Ru57–Cl69–Ru65": 82, "Ru51–Cl69–Ru65": 94, "Ru59–Cl69–Ru65": 134}, "imaginary_wavenumber_per_cm": 80, "bonded_neighbours_Å": {"Ru51": "10 Ru at 2.61 to 2.72, Cl69 2.80", "Ru57": "Cl69 2.37, 8 Ru at 2.56 to 2.72", "Ru59": "Cl70 2.40, 8 Ru at 2.60 to 2.71", "Ru65": "Ru49 2.41, Ru62 2.56, Ru63 2.62, Ru55 2.83, Cl66 2.42, Cl67 2.43", "Cl69": "Ru57 2.37, Ru51 2.80"}, "bader_charges_e": {"Ru51": 0.11, "Ru57": 0.15, "Ru59": 0.19, "Ru65": 0.51, "Cl69": -0.5}, "moments_muB": {"cell": 0.27, "Ru51": 0.0, "Ru57": -0.2, "Ru59": 0.52, "Ru65": 1.39, "Cl69": 0.03}, "work_function_eV": 5.31, "dipole_e_Å": -0.22, "other_bonds_since_the_reactants": "Ru56–Cl70 parted"}, {"state": "the path's end", "is": "a minimum", "energy_eV": 0.16, "lengths_Å": {"Ru65–Cl69": 2.54, "Ru57–Cl69": 2.36, "Ru51–Cl69": 3.46, "Ru59–Cl69": 3.65}, "bonded_neighbours_Å": {"Ru51": "10 Ru at 2.59 to 2.71", "Ru57": "Cl69 2.36, 8 Ru at 2.58 to 2.70", "Ru59": "Cl70 2.37, 8 Ru at 2.60 to 2.69", "Ru65": "Cl66 2.42, Cl67 2.45, Cl69 2.54, Ru49 2.43, Ru62 2.58, Ru63 2.63, Ru55 2.84", "Cl69": "Ru57 2.36, Ru65 2.54"}, "bader_charges_e": {"Ru51": 0.06, "Ru57": 0.17, "Ru59": 0.17, "Ru65": 0.54, "Cl69": -0.49}, "moments_muB": {"cell": 0.07, "Ru51": 0.0, "Ru57": -0.28, "Ru59": 0.4, "Ru65": 1.28, "Cl69": 0.04}, "work_function_eV": 5.34, "dipole_e_Å": -0.23, "other_bonds_since_the_reactants": "Ru56–Cl70 parted"}, {"state": "the surface after the step", "is": "a minimum", "bonded_neighbours_Å": {"Ru51": "10 Ru at 2.60 to 2.69", "Ru57": "Cl70 2.39, 8 Ru at 2.62 to 2.75", "Ru59": "Cl70 2.39, 8 Ru at 2.61 to 2.75"}, "bader_charges_e": {"Ru51": 0.06, "Ru57": 0.14, "Ru59": 0.14}, "moments_muB": {"cell": 0.0, "Ru51": 0.0, "Ru57": -0.54, "Ru59": 0.54}, "work_function_eV": 5.38, "cell's_moment_by_method_muB": {"r²SCAN+rVV10": 0.0, "rev-vdW-DF2": 0.0, "RPBE": 0.0}, "dipole_e_Å": -0.25}, {"state": "the leaving gas", "is": "a molecule of RuCl₃", "lengths_Å": {"Ru65–Cl69": 2.17}, "bonded_neighbours_Å": {"Ru65": "Cl69 2.17, Cl66 2.21, Cl67 2.21", "Cl69": "Ru65 2.17"}, "bader_charges_e": {"Ru65": 1.16, "Cl69": -0.32}, "moments_muB": {"molecule": 3.0, "Ru65": 2.24, "Cl69": 0.26, "Cl66": 0.25, "Cl67": 0.25}, "homo_lumo_gap_eV": {"r²SCAN+rVV10": 1.28}}]}, "structures": {"about": "Positions in Å of the reacting groups and the atoms that hold them, with the vacuum along +z. The minima and saddles are r²SCAN+rVV10's. The slab is periodic in its plane, so two bonded atoms may be printed a cell apart.", "the path's start": "Ru49 4.02 5.29 13.00; Ru51 6.72 5.33 13.00; Ru55 1.37 5.34 13.00; Ru57 5.38 7.51 13.72; Ru59 8.08 7.47 13.76; Ru62 2.69 3.19 13.74; Ru63 2.70 7.44 13.74; Ru65 2.69 5.31 15.16; Cl66 2.10 3.15 16.07; Cl67 3.23 7.48 16.09; Cl69 6.69 6.26 15.37", "the saddle": "Ru49 4.04 5.30 12.90; Ru51 6.74 5.34 13.02; Ru55 1.37 5.33 13.04; Ru57 5.41 7.50 13.74; Ru59 8.11 7.49 13.73; Ru62 2.70 3.19 13.74; Ru63 2.71 7.40 13.77; Ru65 3.23 5.25 15.17; Cl66 2.38 3.20 16.11; Cl67 2.46 7.34 16.14; Cl69 5.92 6.10 15.58", "the path's end": "Ru49 4.05 5.31 12.91; Ru51 6.74 5.34 12.97; Ru55 1.37 5.32 13.03; Ru57 5.40 7.46 13.78; Ru59 8.09 7.45 13.72; Ru62 2.71 3.21 13.75; Ru63 2.70 7.42 13.76; Ru65 3.22 5.28 15.19; Cl66 2.34 3.21 16.10; Cl67 2.04 7.25 16.05; Cl69 5.34 6.47 15.92"}, "notes_on_the_results": {"doubts": ["In r²SCAN+rVV10 this slab is slightly lower with weak magnetic moments, which are probably an artefact of the functional.", "The program warned of the electronic state or energy of the surface before the step (unconfirmed state).", "The program warned of the electronic state or energy of the path's start (unconfirmed state).", "The program warned of the electronic state or energy of the saddle (unconfirmed state).", "The program warned of the electronic state or energy of the path's end (unconfirmed state)."]}, "run_times": ["search for an adatom's site with the learned potential PET-MAD and D3(BJ), 2 runs (71 atoms): 391 to 651 s each on 16 vCPUs (AMD EPYC, Intel Xeon).", "r²SCAN+rVV10 relaxation, with the learned potential PET-MAD choosing the steps, 14 runs (67 to 71 atoms): 113 to 2,782 s each on 16 vCPUs (AMD EPYC, AMD EPYC 9755, Intel Xeon, Intel Xeon 6975P-C).", "r²SCAN+rVV10 single point, with a search for lower electronic states, 18 runs (67 to 71 atoms): 2,187 to 5,080 s each on 16 vCPUs (AMD EPYC, AMD EPYC 9755, Intel Xeon, Intel Xeon 6975P-C, Intel Xeon Platinum 8259CL, Intel Xeon Platinum 8488C).", "r²SCAN+rVV10 relaxations of a molecule in the DFT code, from several shapes and spins (4 atoms): 2,438 s on 8 vCPUs (AMD EPYC).", "starts for a second search with the learned potential PET-MAD and D3(BJ), 2 runs (71 atoms): 225 to 229 s each on 8 vCPUs (AMD EPYC).", "searches for saddles and their ends with a learned potential, and not DFT, 7 runs (71 atoms): 6 to 36 s each on one shared H100.", "single points on a second search's paths with the learned potential PET-MAD and D3(BJ), 2 runs (71 atoms): 60 to 81 s each on 4 vCPUs (AMD EPYC).", "search for the step's paths with the learned potential PET-MAD and D3(BJ), 2 runs (71 atoms): 496 to 1,877 s each on 16 vCPUs (AMD EPYC, Intel Xeon).", "r²SCAN+rVV10 search for saddles and their ends in the DFT code, with the learned potential PET-MAD choosing the steps, 2 runs (71 atoms): 7,632 to 13,176 s each on 16 vCPUs (AMD EPYC 9755, Intel Xeon).", "relaxations with the learned potential PET-MAD and D3(BJ) (67 atoms): 327 s on 8 vCPUs (Intel Xeon).", "r²SCAN+rVV10 relaxation of a molecule in the DFT code, with the learned potential PET-MAD choosing the steps, 3 runs (4 atoms): 105 to 219 s each on 8 vCPUs (AMD EPYC, AMD EPYC 9755).", "r²SCAN+rVV10 single point of a molecule in the DFT code, with a search for lower electronic states, 2 runs (4 atoms): 40 to 47 s each on 8 vCPUs (AMD EPYC, AMD EPYC 9755).", "rev-vdW-DF2 single point of a molecule in the DFT code, with a search for lower electronic states (4 atoms): 31 s on 8 vCPUs (AMD EPYC).", "RPBE single point of a molecule in the DFT code, with a search for lower electronic states (4 atoms): 25 s on 8 vCPUs (AMD EPYC).", "rev-vdW-DF2 single point, with a search for lower electronic states, 2 runs (71 atoms): 509 to 1,552 s each on 16 vCPUs (Intel Xeon 6975P-C, Intel Xeon Platinum 8488C).", "RPBE single point, with a search for lower electronic states, 2 runs (71 atoms): 652 to 910 s each on 16 vCPUs (Intel Xeon 6975P-C, Intel Xeon Platinum 8488C).", "rev-vdW-DF2 single points on 3 structures in the DFT code, with a search for lower electronic states (71 atoms): 2,391 s on 16 vCPUs (Intel Xeon 6975P-C).", "RPBE single points on 3 structures in the DFT code, with a search for lower electronic states (71 atoms): 2,526 s on 16 vCPUs (AMD EPYC 9755).", "r²SCAN+rVV10 force constants by finite differences in the DFT code, 4 runs (67 to 71 atoms): 6,602 to 7,510 s each on 16 vCPUs (Intel Xeon 6975P-C).", "r²SCAN+rVV10 force constants by finite differences in the DFT code (4 atoms): 166 s on 8 vCPUs (AMD EPYC).", "relaxations with a learned potential, and not DFT (71 atoms): 1 s on one shared H100.", "r²SCAN+rVV10 rough relaxation of a proposed saddle across its mode in the DFT code, with the learned potential PET-MAD choosing the steps, 4 runs (71 atoms): 1,087 to 2,848 s each on 16 vCPUs (AMD EPYC 9755).", "r²SCAN+rVV10 rough relaxation of a proposed minimum in the DFT code, with the learned potential PET-MAD choosing the steps (71 atoms): 1,538 s on 16 vCPUs (AMD EPYC 9755)."]}